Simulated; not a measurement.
{"formula": "Y2ZrIr2", "space_group": "Immm", "property": "plasma frequency and Fermi velocity", "method": {"name": "r²SCAN", "program": "The DFT code and BoltzTraP2 26.3.1", "known_error": "In our tests on 28 metals, its plasma frequencies missed the measured ones by 13% in the median and were mostly too high, most of all in the magnets Fe and FeSn, at 1.7 and 2.6 times the measured."}, "notes": ["BoltzTraP2 interpolated the bands from 818 irreducible k-points. The sums over the Fermi surface are at 300 K, without spin–orbit coupling. The plasma frequency is Drude's, unscreened. All electrons are taken to have one mean free path λ, which isn't calculated. Correlations that make electrons heavier are left out."], "values": {"plasma_frequency_eV": 3.81, "rms_fermi_velocity_1e5_m_per_s": 4.18, "resistivity_times_mean_free_path_1e-16_ohm_m2": 14.9, "lowest_plasma_frequency_eV": 2.59, "highest_plasma_frequency_eV": 4.63, "resistivity_times_mean_free_path_along_best_axis_1e-16_ohm_m2": 11.5, "resistivity_times_mean_free_path_along_worst_axis_1e-16_ohm_m2": 26.9}, "structure": {"cell": {"a": 4.154, "b": 5.92, "c": 9.031}, "sites": [["Y", "4i", 0, 0, 0.2962], ["Zr", "2b", 0, 0.5, 0.5], ["Ir", "4g", 0, 0.2802, 0]], "relaxed_in": "r²SCAN", "starting_structure": "a calculated one from the Alexandria database"}, "ground_state": {"method": "r²SCAN", "program": "dft", "energy_above_hull_meV_per_atom": 48, "magnetic_order": "none"}, "notes_on_the_results": {"notes": ["The plasma frequency is 4.63 eV along b, 3.93 along a and 2.59 along c, with a root mean square of 3.81. On their own k-mesh, these sums have 0.71 states per eV and atom at the Fermi level.", "The resistivity times λ is 11.5 × 10⁻¹⁶ Ω m² along b, 13.0 along a and 26.9 along c, with a harmonic mean of 14.9."]}, "run_times": {"this_property": ["r²SCAN single point with band energies, 4 runs (5 atoms, 576 k-points): from 15 s (bands at 298 k-points) to 27 s (bands at 320 k-points) on 4 vCPUs (AMD EPYC), summing to 83 s.", "r²SCAN single point with band energies (5 atoms, 576 k-points, bands at 818 k-points): 11 s on 16 vCPUs (AMD EPYC).", "BoltzTraP2, band interpolation and Boltzmann transport, 3 runs (5 atoms, 6 bands): from 5 s (120 irreducible k-points) to 10 s (818 irreducible k-points) on 4 vCPUs (AMD EPYC), summing to 22 s.", "Together these used 9.9 vCPU-minutes."]}}